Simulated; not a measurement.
{"formula": "(NH3OH)2SiF6·2H2O", "space_group": "C2/c", "property": "Bader charges", "method": {"name": "r²SCAN+rVV10, with Bader's analysis of the density", "program": "our DFT code", "known_error": "In our tests on over 100 crystals, our DFT code's and VASP's mean charges of an element differed by 0.01 e in the median, and by about 0.3 e at most, in perchlorates, where our DFT code's match a calculation with all the electrons."}, "notes": ["Sites are numbered by element in the order of the structure's list, and are given only where an element's atoms differ by 0.05 e or more.", "A Bader charge is not an oxidation state: in a salt it's usually smaller, and in an alloy it also counts how the atoms share the space.", "Our own script averages the atoms' charges, and gives any maximum of the density on a bond between two like atoms of a non-metal or metalloid to those atoms.", "The remaining notes are on the crystal's structure and ground state.", "In a crystal of molecules, the gap in r²SCAN+rVV10 was typically 35 to 45% narrower than by G₀W₀ in our tests."], "values": {"mean_charges_e": {"N": -0.61, "H": 0.59, "Si": 3.41, "O": -1.01, "F": -0.86}, "charges_of_unlike_sites_e": {"H1": 0.65, "H2": 0.65, "H3": 0.51, "H4": 0.65, "H5": 0.54, "H6": 0.52, "O1": -1.24, "O2": -0.78}, "mean_basin_volumes_Å3": {"N": 10.4, "H": 1.9, "Si": 2.3, "O": 15.7, "F": 13.7}}, "structure": {"cell": {"a": 13.166, "b": 7.239, "c": 10.266, "beta": 128.81}, "sites": [["N", "8f", 0.2437, 0.0787, 0.1999], ["H", "8f", 0.0608, 0.2784, 0.4192], ["H", "8f", 0.0583, 0.4968, 0.421], ["H", "8f", 0.1441, 0.0657, 0.1248], ["H", "8f", 0.1801, 0.4115, 0.3685], ["H", "8f", 0.2179, 0.389, 0.6783], ["H", "8f", 0.231, 0.3191, 0.845], ["Si", "4e", 0, 0.8856, 0.25], ["O", "8f", 0.1148, 0.389, 0.458], ["O", "8f", 0.2004, 0.4081, 0.2891], ["F", "8f", 0.0054, 0.0526, 0.3713], ["F", "8f", 0.0043, 0.2778, 0.8718], ["F", "8f", 0.1643, 0.1152, 0.874]], "relaxed_in": "r²SCAN+rVV10", "starting_structure": "a measured one from the Crystallography Open Database"}, "ground_state": {"method": "r²SCAN+rVV10", "program": "our DFT code", "energy_above_hull_meV_per_atom": 135, "magnetic_order": "none"}, "notes_on_the_results": {"notes": ["The remaining notes are on the crystal's structure and ground state.", "Its volume ends 6% smaller than in the measured structure from which it began. The calculation leaves out thermal and zero-point expansion."]}, "run_times": {"this_property": ["Our DFT code, r²SCAN+rVV10 single point with Bader charges (50 atoms, 100 k-points): 24 s on 16 vCPUs (Intel Xeon)."]}}